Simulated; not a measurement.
{"formula": "Rb2PaF7", "space_group": "C2/c", "property": "orbital make-up of the electronic states", "method": {"name": "r²SCAN, with Löwdin's projections of the states", "program": "our DFT code", "known_error": "In our tests on 61 crystals, our DFT code and VASP agreed within 0.05 eV on a centre and 1 point on a share nine times in ten, but another choice of orbitals often changes a share by 10 to 60% of itself, and typically moves a centre by 0.1 eV, or by 0.3 for an early metal's d and 0.7 for a metal's p."}, "notes": ["Our DFT code projects the states on free atoms' orbitals, made orthogonal by Löwdin's method, and our own script averages over energy, so counts and shares are approximate.", "A shell's centre is the mean energy of the middle 80% of its filled states, over all its element's atoms, and its marks are the means around their 10% and 90% points. Its count includes its share of the bonds, so a formally empty shell has one too.", "What a shell has below the lowest energy that is counted, as in the 2s bands of N, O and F, is left out, so its count can be short.", "Energies are from the valence-band top, and states are counted down to −12 eV, or −17 for Rb 4p. A shell may have gaps between its marks, so its centre is a mean and needn't be a level. Weight in a distant band can pull a mark far out, and the centre too.", "In reality the 5f states of Pa are much changed by spin–orbit coupling and by correlation, which are left out, so their figures are only a rough guide.", "The shares of the highest filled and the lowest empty state are means over any states that are degenerate with them. Those within 0.3 eV can differ, since a flatter band nearby can outweigh that state.", "The rest of the states lies in shells that aren't named, such as most elements' outer s, or in no orbital, as between the atoms. Most metals' empty p shells aren't projected on, so their neighbours' counts and shares take in part of that weight.", "The d shell of Pa is wide enough to take in part of the neighbours' states, so its weight in the filled states can be too high.", "These states are calculated without spin–orbit coupling, which would split Rb 4p.", "The remaining notes are on the crystal's structure and ground state.", "Few compounds of Pa have been made, so a missing competing phase is likelier than usual.", "Where empty 5f levels set the gap, that in r²SCAN can be far narrower than a hybrid functional's, and we haven't tested it against measurement.", "With spin–orbit coupling a gap in r²SCAN is usually too narrow, so it needn't be nearer the real one than the gap without."], "structure": {"cell": {"a": 14.114, "b": 6.972, "c": 8.208, "beta": 124.75}, "sites": [["Rb", "8f", 0.1723, 0.0093, 0.112], ["Pa", "4e", 0, 0.4733, 0.25], ["F", "4e", 0, 0.1563, 0.25], ["F", "8f", 0.073, 0.3712, 0.0798], ["F", "8f", 0.1102, 0.2864, 0.7911], ["F", "8f", 0.1713, 0.3821, 0.4872]], "relaxed_in": "r²SCAN", "starting_structure": "a measured one from the Crystallography Open Database"}, "values": {"filled_shells": {"Rb 4p": {"electrons_per_atom": 6.0, "centre_eV": -6.52, "lower_mark_eV": -6.7, "upper_mark_eV": -6.1}, "Pa 6d": {"electrons_per_atom": 1.3, "centre_eV": -2.64, "lower_mark_eV": -3.2, "upper_mark_eV": -1.7}, "Pa 5f": {"electrons_per_atom": 1.3, "centre_eV": -1.57, "lower_mark_eV": -2.4, "upper_mark_eV": -0.7}, "F 2p": {"electrons_per_atom": 5.5, "centre_eV": -1.28, "lower_mark_eV": -2.7, "upper_mark_eV": -0.2}}, "shares_within_0.3_eV_of_the_valence_band_top_percent": {"F 2p": 95, "Pa 5f": 1, "the rest": 4}, "shares_within_0.3_eV_of_the_conduction_band_bottom_percent": {"Pa 5f": 91, "F 2p": 7, "the rest": 2}, "shares_of_the_highest_filled_state_percent": {"F 2p": 98, "Pa 5f": 1, "the rest": 1}, "shares_of_the_lowest_empty_state_percent": {"Pa 5f": 94, "F 2p": 5, "the rest": 1}}, "ground_state": {"method": "r²SCAN", "program": "our DFT code", "energy_above_hull_meV_per_atom": 0, "magnetic_order": "none"}, "notes_on_the_results": {"notes": ["The highest energy at which Rb 4p holds most of the states is −6.29 eV, and the next band begins 3.10 eV above that."]}, "run_times": {"this_property": ["Our DFT code, r²SCAN single point with density of states (20 atoms, 5×5×5 k-mesh, 11×11×11 k-mesh for the density of states): 82 s on 16 vCPUs (AMD EPYC)."]}}